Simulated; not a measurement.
{"formula": "Au2GaAl3", "space_group": "P-4m2", "property": "electric field gradients and quadrupole couplings", "method": {"name": "r²SCAN", "program": "dft", "known_error": "In our tests on 74 crystals, 83 quadrupole couplings of various elements lay typically 10% from the measured ones, and within 25% four times in five, though small ones can be far off."}, "notes": ["Spin–orbit coupling is left out, which can move the gradients at and beside Au. In our tests it moved some heavy elements' by next to nothing, and Bi's in Bi₂Se₃ by over half."], "caution": "Some of these results are doubtful; see the notes after them.", "structure": {"cell": {"a": 4.258, "c": 6.007}, "sites": [["Au", "2g", 0, 0.5, 0.2547], ["Ga", "1a", 0, 0, 0], ["Al", "1b", 0.5, 0.5, 0], ["Al", "1c", 0.5, 0.5, 0.5], ["Al", "1d", 0, 0, 0.5]], "relaxed_in": "r²SCAN", "starting_structure": "a calculated one from the Open Quantum Materials Database"}, "values": {"sites": null}, "ground_state": {"method": "r²SCAN", "program": "dft", "energy_above_hull_meV_per_atom": 5, "magnetic_order": "none"}, "notes_on_the_results": {"notes": ["The gradients are for atoms at rest. Vzz is the tensor's principal value of largest size, in 10²¹ V/m², and η its asymmetry. C_Q is the size of eQVzz/h, for ¹⁹⁷Au, which has spin 3/2 and Q = +547 mb (Stone, IAEA, INDC(NDS)-0833, 2021). A site's number counts its element's sites in the structure's order. None is given as a value, since a gradient at Au didn't settle.", "The gradient at Au didn't settle, since its Vzz of about −2.42 changes by 0.96 on a coarser mesh of k-points.", "Vzz at other sites: Ga +0.15, Al1 −0.70, Al2 −0.02, Al3 +0.69. Vzz at Ga and Al2 is unsure, since it changes much with the k-points.", "At another element's site that isn't called unsure, a coarser mesh of k-points may change the gradient by up to a quarter, or by 0.04 × 10²¹ V/m² where it is small."]}, "run_times": {"this_property": ["r²SCAN single point with electric field gradients (6 atoms, 3,528 k-points, 800 eV cutoff): 28 s on 16 vCPUs (AMD EPYC).", "r²SCAN single point with electric field gradients (6 atoms, 1,694 k-points, 800 eV cutoff): 66 s on 4 vCPUs (AMD EPYC).", "Together these used 12 vCPU-minutes."]}}